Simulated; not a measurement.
{"formula": "BaZrO3", "space_group": "R-3c", "property": "point defect", "of": {"defect": "Nb on Zr's site"}, "method": {"name": "HSE06 supercell at one k-point, with the atoms held where r²SCAN left them after a search in PBEsol, and corrected for its size", "program": "VASP 6.6.1, with our DFT code for the band gap and the permittivities, and pydefect 0.10.1 for the correction"}, "notes": ["Charges from +1 to −3 were calculated, in a supercell of 60 atoms whose images lie 10.3 Å apart. There, at one mean-value k-point, away from Γ, VASP relaxed 18 defect structures with PBEsol, and then, with r²SCAN, the best at each charge that the defect held. A relaxation stops, often at its first step in the second functional, once it is predicted to gain under 4 meV more in the first or 8 meV in the second, and that gain is counted. One that runs out of steps may have up to 50 meV left. The size correction (after Kumagai and Oba) uses a static permittivity of 53 to 54 by axis.", "Each charge's spin was chosen at a k-point that splits degenerate levels, and in PBEsol unless another came close there, so a higher one may be the true one. Only the nearest neighbours are listed, so longer bonds may be left out.", "The remaining notes are on the crystal's structure and ground state.", "The gap in r²SCAN is typically 20 to 30% too narrow, by our tests."], "caution": "Some of these results are doubtful; see the notes after them.", "values": {"host_band_gap_eV": 4.7, "stable_charges": [1, 0, -1, -2], "transition_levels": [{"charges": "+1/0", "above_valence_band_eV": 3.9, "below_conduction_band_eV": 0.8}, {"charges": "0/-1", "above_valence_band_eV": 4.34, "below_conduction_band_eV": 0.36}, {"charges": "-1/-2", "above_valence_band_eV": 4.68, "below_conduction_band_eV": 0.02}]}, "structure": {"cell": {"a": 5.947, "c": 14.564}, "sites": [["Ba", "6a", 0, 0, 0.25], ["Zr", "6b", 0, 0, 0], ["O", "18e", 0.4921, 0, 0.25]], "relaxed_in": "r²SCAN", "starting_structure": "a calculated one from the Open Quantum Materials Database"}, "ground_state": {"method": "r²SCAN", "program": "our DFT code", "energy_above_hull_meV_per_atom": 0, "magnetic_order": "none"}, "notes_on_the_results": {"notes": ["VASP then ran HSE06 on six of the defect's structures and on the perfect cell, with the atoms held. Those are the states that were stable in r²SCAN or might become so, with any other spin that lay lowest in PBEsol but that neither of the two could hold, and the hybrid hasn't tested any other charge. The valence-band top is the perfect cell's highest level, moved by r²SCAN's step from its k-point to the true top, and the gap of 4.7 eV is HSE06's by our DFT code.", "As the Fermi level rises through the gap, the defect's charge goes from +1 to 0, then −1, then −2. (+1/0) lies 3.90 eV above the valence-band top and 0.80 eV below the conduction-band bottom. (0/−1) lies 4.34 eV above the valence-band top and 0.36 eV below the conduction-band bottom. (−1/−2) lies 4.68 eV above the valence-band top and 0.02 eV below the conduction-band bottom.", "Counting from the valence-band top, the study from r²SCAN's energies, in the same gap, has (+1/0) at 3.72 eV; (0/−2) unsettled at 4.59 eV. That study's energy at a charge of 0 isn't plain r²SCAN's, whose self-interaction tends to spread a carrier. The trapped electron's energy is taken from its orbital, as calculated in the same structure without that carrier.", "At a charge of +1, it has 6 O at 2.03 Å, where Zr had 6 O at 2.10 Å. At a charge of 0, with one unpaired electron and 84% of the atoms' spin on one Nb, it has 6 O at 2.03 to 2.11 Å, where Zr had 6 O at 2.10 Å. At a charge of −1, with two unpaired electrons and 82% of the atoms' spin on one Nb, it has 6 O at 2.10 to 2.16 Å, where Zr had 6 O at 2.10 Å. At a charge of −2, with three unpaired electrons and 70% of the atoms' spin on one Nb, it has 6 O at 2.16 Å, where Zr had 6 O at 2.10 Å.", "In HSE06 some of the charge is in a band at a charge of −3, so that state is left out.", "With self-interaction taken out, the study in r²SCAN traps an electron 0.98 eV from the conduction-band bottom, at a charge of 0. Methods can differ by half an eV or more on such a carrier, even on one structure.", "Where Nb has a partly filled d or f shell, its levels are less sure, since its structures and spins come from semilocal functionals, and a hybrid too can misplace such a shell. That near the conduction-band bottom, and at so high a charge, (−1/−2) may not lie in the gap at all, given the error of the correction for the cell's size.", "HSE06 often makes so wide a gap too narrow, by a few tenths of an eV or, in the widest, by over 2 eV, so levels may lie further from one edge or both than is given, and one just inside the true gap may be missed.", "The remaining notes are on the crystal's structure and ground state.", "The crystal's structure is within 0.1 Å of space group Pm-3m."], "on_the_method": {"known_error": "Twenty donors' levels were 0.13 eV from measured ones on average, but the eight deeper than 0.1 eV were 0.3 off and the worst 1.2."}}, "run_times": {"this_property": ["Our DFT code, r²SCAN single point, 2 runs (10 atoms): 6 s (4×4×4 k-mesh) and 10 s (7×7×7 k-mesh) on 4 vCPUs (AMD EPYC).", "Our DFT code, HSE06 single point (10 atoms, 50 k-points): 11 s on 16 vCPUs (AMD EPYC).", "Our DFT code, r²SCAN single point with band energies (10 atoms, 5×5×5 k-mesh, bands at 4 k-points): 7 s on 4 vCPUs (AMD EPYC).", "Our DFT code, r²SCAN DFPT Γ-point phonons, permittivity and Born charges with their ground state (10 atoms, 4×4×4 k-mesh, further k-points of its own for the field's response): 14 s on 16 vCPUs (AMD EPYC).", "pydefect, finite-size charge corrections, 30 runs: 2 to 3 s each on 4 vCPUs (AMD EPYC), summing to 68 s.", "Its runs, timed or not, include those on the perfect crystal, and the semilocal search for the defect's structures."]}}